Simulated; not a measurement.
{"fragment": "cyclo[CCCHCHCHCH]", "formula": "C6H4", "face": "Rh(100)", "about": "Part of a network of reactions for the thermal atomic layer deposition of Rh on itself. The slab was cut from the crystal at rev-vdW-DF2's lattice (a = 3.811 Å), and is 7.6 Å thick, with its lowest 60% of atoms held. In rev-vdW-DF2 its surface energy is 14% above that of the lowest face that was tried, (111). In rev-vdW-DF2's tests of this slab with Cl, CO and an adatom, a finer k-mesh than the energies' moved an energy of adsorption by up to 0.01 eV (0.6%), a wider cell (where the site was the same) by 0.007 eV (0.4%), and more held layers by 0.02 eV (1.1%), where the percentages are of those energies' mean size.", "method": "Plane-wave PAW DFT. rev-vdW-DF2 made the structures and vibrations, from starts that learned potentials proposed, and r²SCAN+rVV10, optB88-vdW and RPBE are single points on those structures. optB88-vdW is close kin to rev-vdW-DF2, so their agreement shows little, and RPBE has no dispersion, so it binds large fragments too weakly. A star marks what is adsorbed. Each fragment is alone in its cell on a clean face, where a film that grows is crowded and rough. Energies are electronic, with no zero-point energy unless they say so. The slab is Rh80, with its lowest 48 atoms held, in a cell of 1.16 nm² by 25 Å, with a dipole correction. Its k-mesh is 2×2 shifted for structures and 3×3 for energies, which are extrapolated from a Gaussian smearing of 0.2 eV. Each energy had a search for lower electronic states. rev-vdW-DF2's also tested for a magnet, and the other methods have spin only where it found one. Free molecules and solids were relaxed in rev-vdW-DF2 too, in cells and meshes of their own, and each method has one cutoff for them and the slab. Atoms count as bonded within 1.22 times the sum of their covalent radii plus 0.1 Å, and hollows of different stacking aren't told apart. Wavenumbers are with the slab held still, so by the reduced mass the stretch of a bond to one of its atoms is too low, by up to about half where that atom is much the lighter.", "search": "The learned potential PET-MAD relaxed 112 starts, which were made by docking it at random sites. It then tried 96 changes to the lowest. Another learned potential relaxed 144 more starts. DFT relaxed 3 of the proposed structures.", "known_errors": ["Against 9 binding energies of H, O and small molecules on Ru, Rh and Ir, derived from measurements, the mean absolute error was 0.33 eV (29% of the mean size) in rev-vdW-DF2, 0.49 (43%) in r²SCAN+rVV10, 0.33 (29%) in optB88-vdW and 0.29 (25%) in RPBE. In rev-vdW-DF2, all of them were too strong. RPBE's error is mostly that of NH₃ and two alkanes, which it binds too weakly or not at all. In rev-vdW-DF2, 7 differences between them of over 0.2 eV (0.61 on average) were 25% off, and 100% had the right sign. So rev-vdW-DF2 missed our pass mark (0.2 eV and 25%, with differences under 50% off and 85% right in sign). Trends between faces are barely tested. No measured case had a halogen, a precursor or a large ligand, or was on Mo or a compound.", "A random 75 early fragments were searched again, about three times as hard and from another seed. In rev-vdW-DF2 that found a state over 0.1 eV lower (3% of a mean formation energy) in 6 of them, by at most 0.8 eV. The larger ones among them had had about 50 to 65 starts on PET-MAD, where later ones have 112."], "first_starts_that_became_something_else_on_PET-MAD": {"cyclo[CCCHCCHCH]* + H*": 2, "cyclo[CCCCHCHCH]* + H*": 1, "CHCCHCHCC* + H*": 1}, "formation_energy_eV": {"reaction": "6 CH4(g) → cyclo[CCCHCHCHCH]* + 10 H2(g)", "rev-vdW-DF2": 5.35, "r²SCAN+rVV10": 5.99, "optB88-vdW": 5.37, "RPBE": 7.34, "range": "1.99 eV, 33% of their mean size (0.64 eV without RPBE)", "signs": "agree"}, "in_rev-vdW-DF2": {"bonded": "C to 2 Rh (×2); C to 1 Rh (×2)", "bonds_to_the_slab_Å": {"C1–Rh(s)": [2.01, 2.14], "C2–Rh(s)": [2.01, 2.14], "C3–Rh(s)": [2.27], "C9–Rh(s)": [2.27]}, "own_bonds_Å": {"C1–C2": 1.43, "C2–C3": 1.43, "C3–C5": 1.43, "C5–C7": 1.38, "C1–C9": 1.43, "C7–C9": 1.43}, "bader_charge_e": -0.36, "bader_charges_e": {"C1": -0.2, "C2": -0.2, "C3": -0.07, "C5": -0.01, "C7": -0.01, "C9": -0.07}, "work_function_eV": {"clean": 5.37, "with_it": 4.81}, "d_band_centre_of_the_bonded_atoms_when_clean_eV": -1.69, "largest_move_of_a_slab_atom_Å": 0.15, "wavenumbers_cm-1": "96 112 200 241 257 327 419 465 600 604 671 706 810 832 931 941 961 993 1030 1144 1147 1305 1310 1350 1419 1492 3056 3058 3079 3093", "poses_and_their_eV_above_it_on_the_structures_mesh": [["C to 2 Rh (×2); C to 1 Rh (×2)", 0.0], ["C to 2 Rh (×2); C to 1 Rh (×4)", 0.06], ["C to 2 Rh (×2)", 0.15]], "structure_Å": "C1 0.00 0.00 1.48; C2 1.43 0.00 1.48; C3 2.15 -0.92 2.31; H4 3.21 -0.78 2.51; C5 1.40 -1.85 3.10; H6 1.95 -2.56 3.72; C7 0.02 -1.85 3.10; H8 -0.52 -2.56 3.72; C9 -0.72 -0.92 2.31; H10 -1.79 -0.78 2.51; Rh(s) -0.70 -1.49 0.11; Rh(s) -0.65 1.29 0.09; Rh(s) 2.13 -1.49 0.11; Rh(s) 2.08 1.29 0.09"}, "run_times": ["a search for a fragment's poses with the learned potential PET-MAD (90 atoms): 479 s on 16 vCPUs (AMD EPYC).", "relaxations with a learned potential, and not DFT (90 atoms): 31 s on one shared H100.", "rev-vdW-DF2 relaxation of a slab, 4 runs (80 to 90 atoms): 67 to 190 s each on 16 vCPUs (AMD EPYC, Intel Xeon).", "rev-vdW-DF2 single point on a slab, with a search for lower electronic states, 4 runs (80 to 90 atoms): 36 to 1,621 s each on 16 vCPUs (AMD EPYC, Intel Xeon).", "r²SCAN+rVV10 single point on a slab, with a search for lower electronic states, 2 runs (80 to 90 atoms): 157 to 191 s each on 16 vCPUs (AMD EPYC).", "optB88-vdW single point on a slab, with a search for lower electronic states, 2 runs (80 to 90 atoms): 71 to 129 s each on 16 vCPUs (AMD EPYC, Intel Xeon).", "RPBE single point on a slab, with a search for lower electronic states, 2 runs (80 to 90 atoms): 145 to 153 s each on 16 vCPUs (Intel Xeon).", "rev-vdW-DF2 force constants of an adsorbate by finite differences in the DFT code, 2 runs (90 atoms): 875 to 1,390 s each on 16 vCPUs (Intel Xeon)."]}